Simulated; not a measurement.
{"material": "amorphous SiO₂/largely crystalline HfO₂ with an oxide layer of 75% Be and 25% Ga", "family": "dipole layers between amorphous silica and largely crystalline hafnia", "design": {"dopant": "Ga", "codopant": "Be", "share": 75}, "added_cations_1e14_per_cm2": {"Be": 5.44, "Ga": 1.81}, "method": "Learned potentials made this structure. NEP89 quenched the two films, and PET-MAD relaxed them, and then, with every mass set to 25 u, melted the middle of the stack at 5000 K, held it at 3200 K for 4.5 ps, cooled it to 1400 K in 9 ps and then to 100 K, and relaxed it. r²SCAN at 500 eV (PAW, Γ point, dipole correction) then relaxed it for up to 12 steps, towards 0.12 eV/Å. Atoms tagged 0 stayed where the potentials put them, and those tagged 2 moved as one body. The undoped stacks' and crystalline oxides' values were calculated beforehand in the DFT code, with the same PAW files. A threshold shift is the vacuum step of a blank, which is the same stack with a layer of HfO₂, less this stack's.", "check_against_measurements": "This method missed its check: for six elements, differences between mean shifts were 0.32 V off, where 0.25 was allowed and predicting no change gives 0.44. That supports a large change's direction, and not its size. The other quantities are unchecked. No measured shift was compared for Be. No measured shift was compared for Ga.", "limits": "There is no silicon channel, gate metal or fixed charge, and the layer was put at the interface by hand. The potentials have no explicit long-range electrostatics. PET-MAD's energies favour large dipoles more than r²SCAN's do, so it probably exaggerates differences between layers. The slab's free faces can set its gap. The melt's height is fixed by an assumed volume for each oxide, which the added thickness mostly repeats.", "note": "This is one small glass. Its step scatters from glass to glass by 0.6 to 1.2 V, depending on the layer, so only the mean of many is a prediction. A state's shares are as the DFT code divides it among the atoms, and another division would give other shares.", "zero_of_the_shifts": "The blank only adds HfO₂ to HfO₂, which should shift nothing, yet its vacuum step lies 0.26 ± 0.05 V from that of the stack with no layer, for an unknown cause. So the zero of these shifts is unsure by about that much, and those from the blank were mostly more negative than the measured ones.", "threshold_shift_of_all_cells_V": {"mean": 0.144, "standard_error": 0.078, "cells": 127, "mean_from_the_stack_with_no_layer": 0.412}, "r2SCAN": {"vacuum_step_hafnia_less_silica_eV": -1.241, "slab_gap_eV": 4.221, "highest_filled_state_shares": {"Si": 0.0, "O": 0.94, "Hf": 0.06, "Be": 0.0, "Ga": 0.0}, "lowest_empty_state_shares": {"Si": 0.0, "O": 0.37, "Hf": 0.61, "Be": 0.01, "Ga": 0.01}, "threshold_shift_V": 0.28, "largest_force_left_eV_per_angstrom": 0.051, "dopants": {"Be": {"effective_coordination_number": 3.19, "oxygen_bond_angstrom": 1.593, "share_of_its_oxygens_on_Si": 0.5, "share_of_its_oxygens_on_Hf": 0.83}, "Ga": {"effective_coordination_number": 3.96, "oxygen_bond_angstrom": 1.837, "share_of_its_oxygens_on_Si": 0.5, "share_of_its_oxygens_on_Hf": 0.5}}, "Si_O_Si_bridges": 39, "oxygens_on_one_Si": 18, "O_O_bonds": 0}, "structure_from_the_learned_potentials": {"cell_angstrom": [10.5, 10.5, 28.0], "elements": "Si O Si O O Si Si O Si O O O O Si O Si O O O O Si O Si O O Si Si Si O O O O Si O O Si O O O Si O O O Si O Si O O O O O O O Si Si O O O O O O O Si Si Si O Si O O Si O O Hf Hf Hf Hf Hf O O O Hf Hf O Hf Hf O O O O O O Hf O O O O O O Hf Hf O Hf O O O O O O Hf O O O Hf O Hf O Hf Hf O O O O O Hf O Hf O O O O O Hf Hf O Hf Hf O O O O O O O O Be Be Ga O O O O O O Ga Be O Be Be O Be O", "tags": "11110010100100000000010111100001010100101010001010110011000111111111001122212222211122112112121211111212111212122212112122121212122112212111212211111111111111111", "positions_angstrom": [[7.829, 5.123, 9.049], [3.645, 1.519, 12.641], [0.673, 2.198, 11.265], [0.287, 1.628, 12.748], [0.617, 8.298, 5.973], [5.634, 7.336, 8.653], [4.392, 4.532, 13.719], [6.863, 6.361, 9.103], [9.522, 8.75, 11.696], [8.092, 10.269, 8.049], [0.619, 5.64, 6.108], [4.744, 7.773, 9.928], [3.835, 1.949, 5.482], [0.667, 4.243, 6.938], [4.625, 6.351, 7.827], [8.202, 0.136, 6.454], [4.425, 3.103, 7.724], [7.179, 9.641, 5.643], [0.771, 4.534, 8.537], [8.822, 2.155, 8.683], [4.677, 1.736, 8.562], [8.052, 2.803, 12.67], [8.435, 2.931, 7.316], [2.643, 9.508, 9.881], [4.025, 8.782, 14.389], [2.647, 8.629, 13.532], [3.572, 2.646, 11.51], [1.352, 7.004, 6.569], [7.817, 1.752, 6.332], [5.42, 7.312, 5.481], [9.778, 3.491, 6.616], [0.063, 9.001, 10.485], [3.579, 0.453, 6.125], [9.122, 5.215, 12.222], [2.006, 3.444, 6.506], [3.852, 8.85, 10.754], [9.753, 10.49, 5.974], [1.272, 7.04, 8.202], [3.042, 8.186, 12.031], [5.799, 8.831, 6.047], [4.986, 9.877, 11.255], [2.869, 7.014, 6.02], [2.022, 3.064, 11.26], [7.788, 0.97, 9.097], [6.238, 1.427, 8.886], [0.658, 9.84, 6.47], [7.651, 4.227, 10.384], [2.009, 0.063, 5.916], [9.247, 5.921, 8.865], [0.725, 9.852, 8.079], [7.866, 0.522, 10.664], [8.029, 8.383, 11.293], [3.978, 0.544, 7.703], [3.627, 3.347, 6.328], [9.831, 5.623, 17.163], [0.859, 0.951, 10.224], [5.976, 8.555, 7.64], [4.214, 4.76, 5.729], [7.401, 4.099, 7.839], [1.56, 7.666, 14.307], [10.181, 7.499, 12.613], [4.108, 2.103, 10.068], [0.04, 5.945, 12.095], [0.355, 5.984, 9.079], [8.652, 3.802, 11.574], [4.265, 4.011, 12.181], [1.095, 9.955, 9.646], [1.099, 5.29, 13.067], [4.566, 9.791, 5.564], [4.319, 6.324, 6.224], [9.976, 3.188, 10.865], [0.67, 6.165, 10.635], [7.192, 4.396, 20.987], [9.78, 2.643, 22.086], [4.529, 9.646, 22.078], [1.917, 5.525, 14.829], [9.782, 9.643, 22.083], [8.633, 0.897, 22.511], [5.783, 6.144, 20.503], [3.061, 6.145, 20.698], [1.946, 4.396, 20.99], [3.09, 5.929, 18.465], [1.706, 4.514, 18.836], [5.48, 2.935, 18.43], [9.779, 6.142, 22.085], [5.823, 4.399, 22.462], [9.639, 4.246, 18.023], [6.875, 4.629, 18.818], [0.573, 7.898, 22.452], [4.982, 6.502, 17.742], [3.776, 0.836, 15.216], [1.946, 7.897, 20.982], [6.898, 10.003, 13.31], [8.631, 4.396, 22.514], [2.758, 6.328, 16.524], [0.572, 4.392, 22.46], [10.073, 7.133, 17.756], [9.086, 9.514, 17.603], [5.639, 10.098, 14.936], [2.905, 0.423, 17.166], [1.816, 0.935, 18.871], [7.195, 7.891, 20.984], [1.454, 9.622, 16.861], [3.059, 2.648, 20.702], [4.523, 0.922, 18.35], [9.138, 1.102, 15.25], [6.356, 7.904, 15.481], [0.534, 2.638, 20.504], [8.386, 0.953, 17.102], [8.313, 6.142, 20.692], [6.872, 7.874, 18.724], [5.78, 2.654, 20.502], [7.196, 0.896, 20.984], [3.058, 9.647, 20.69], [8.326, 1.044, 13.512], [5.822, 0.898, 22.451], [5.793, 9.79, 18.402], [0.422, 8.934, 18.319], [8.633, 7.889, 22.511], [4.739, 2.976, 16.522], [8.308, 2.648, 20.697], [3.382, 7.9, 22.509], [7.037, 0.878, 18.823], [4.529, 2.648, 22.088], [2.049, 7.755, 18.902], [1.943, 0.896, 20.984], [0.31, 5.278, 15.93], [3.382, 0.894, 22.509], [8.214, 5.795, 16.788], [0.531, 9.647, 20.498], [5.823, 7.896, 22.455], [8.118, 7.93, 16.633], [4.525, 7.316, 15.929], [3.382, 4.399, 22.519], [4.531, 6.147, 22.088], [0.837, 2.722, 18.345], [5.782, 9.642, 20.495], [4.365, 9.193, 16.954], [4.213, 4.283, 18.879], [3.14, 3.799, 14.622], [0.538, 6.141, 20.505], [9.334, 8.019, 15.159], [0.573, 0.891, 22.458], [8.305, 9.643, 20.702], [6.139, 6.25, 18.83], [0.558, 0.194, 13.088], [6.765, 9.706, 11.446], [5.874, 4.352, 14.302], [6.827, 10.045, 16.597], [9.706, 9.924, 12.843], [6.546, 1.438, 14.671], [3.943, 6.075, 14.15], [1.951, 10.144, 13.52], [6.251, 3.047, 15.456], [3.367, 2.752, 15.814], [7.353, 2.958, 16.975], [7.983, 4.32, 17.71], [3.088, 0.81, 13.797], [9.799, 1.569, 18.186], [10.443, 7.856, 14.204], [2.134, 2.322, 16.723]]}, "structure_after_r2SCAN": {"cell_angstrom": [10.5, 10.5, 28.0], "elements": "Si O Si O O Si Si O Si O O O O Si O Si O O O O Si O Si O O Si Si Si O O O O Si O O Si O O O Si O O O Si O Si O O O O O O O Si Si O O O O O O O Si Si Si O Si O O Si O O Hf Hf Hf Hf Hf O O O Hf Hf O Hf Hf O O O O O O Hf O O O O O O Hf Hf O Hf O O O O O O Hf O O O Hf O Hf O Hf Hf O O O O O Hf O Hf O O O O O Hf Hf O Hf Hf O O O O O O O O Be Be Ga O O O O O O Ga Be O Be Be O Be O", "tags": "11110010100100000000010111100001010100101010001010110011000111111111001122212222211122112112121211111212111212122212112122121212122112212111212211111111111111111", "positions_angstrom": [[7.856, 5.144, 9.036], [3.853, 1.613, 12.608], [0.807, 2.236, 11.205], [0.404, 1.637, 12.671], [0.617, 8.298, 5.973], [5.634, 7.336, 8.653], [4.76, 4.6, 13.556], [6.863, 6.361, 9.103], [9.757, 8.738, 11.708], [8.092, 10.269, 8.049], [0.619, 5.64, 6.108], [4.773, 7.762, 9.934], [3.835, 1.949, 5.482], [0.667, 4.243, 6.938], [4.625, 6.351, 7.827], [8.202, 0.136, 6.454], [4.425, 3.103, 7.724], [7.179, 9.641, 5.643], [0.771, 4.534, 8.537], [8.822, 2.155, 8.683], [4.677, 1.736, 8.562], [8.228, 2.817, 12.634], [8.435, 2.931, 7.316], [2.784, 9.592, 9.817], [4.37, 8.872, 14.315], [2.944, 8.766, 13.536], [3.702, 2.72, 11.476], [1.352, 7.004, 6.569], [7.817, 1.752, 6.332], [5.42, 7.312, 5.481], [9.778, 3.491, 6.616], [0.269, 9.011, 10.487], [3.579, 0.453, 6.125], [9.329, 5.198, 12.278], [2.006, 3.444, 6.506], [3.986, 8.942, 10.706], [9.753, 10.49, 5.974], [1.272, 7.04, 8.202], [3.199, 8.342, 12.01], [5.799, 8.831, 6.047], [5.191, 9.912, 11.148], [2.869, 7.014, 6.02], [2.139, 3.125, 11.289], [7.788, 0.97, 9.097], [6.238, 1.427, 8.886], [0.658, 9.84, 6.47], [7.768, 4.294, 10.409], [2.009, 0.063, 5.916], [9.265, 5.955, 8.842], [0.725, 9.852, 8.079], [7.974, 0.54, 10.651], [8.259, 8.392, 11.31], [3.978, 0.544, 7.703], [3.627, 3.347, 6.328], [10.321, 5.753, 17.116], [0.999, 1.012, 10.146], [5.976, 8.555, 7.64], [4.214, 4.76, 5.729], [7.401, 4.099, 7.839], [1.912, 7.73, 14.265], [10.429, 7.489, 12.611], [4.116, 2.096, 10.042], [0.242, 5.93, 12.106], [0.37, 5.986, 9.07], [8.808, 3.84, 11.553], [4.48, 4.082, 12.036], [1.22, 9.998, 9.61], [1.366, 5.335, 13.042], [4.566, 9.791, 5.564], [4.319, 6.324, 6.224], [10.103, 3.218, 10.802], [0.751, 6.144, 10.607], [7.764, 4.504, 20.858], [10.352, 2.75, 21.957], [5.101, 9.753, 21.95], [2.333, 5.614, 14.724], [10.354, 9.75, 21.954], [9.205, 1.004, 22.382], [6.355, 6.251, 20.374], [3.634, 6.252, 20.57], [2.518, 4.504, 20.861], [3.612, 6.042, 18.341], [2.253, 4.614, 18.706], [6.011, 3.07, 18.313], [10.351, 6.249, 21.956], [6.395, 4.506, 22.333], [10.135, 4.371, 17.969], [7.403, 4.734, 18.695], [1.145, 8.005, 22.323], [5.49, 6.636, 17.632], [4.223, 0.946, 15.133], [2.518, 8.004, 20.853], [7.146, 10.071, 13.247], [9.204, 4.504, 22.385], [3.263, 6.382, 16.397], [1.144, 4.499, 22.331], [10.576, 7.25, 17.709], [9.618, 9.638, 17.507], [6.019, 10.177, 14.937], [3.406, 0.548, 17.082], [2.326, 1.045, 18.755], [7.767, 7.998, 20.855], [1.993, 9.716, 16.746], [3.631, 2.755, 20.573], [5.062, 1.036, 18.224], [9.621, 1.068, 15.065], [6.807, 7.955, 15.368], [1.106, 2.746, 20.375], [8.882, 1.04, 16.922], [8.885, 6.249, 20.563], [7.414, 7.96, 18.614], [6.352, 2.761, 20.374], [7.768, 1.003, 20.855], [3.631, 9.754, 20.562], [8.649, 1.06, 13.399], [6.394, 1.005, 22.322], [6.318, 9.914, 18.298], [0.95, 9.05, 18.203], [9.205, 7.996, 22.382], [5.217, 3.135, 16.41], [8.88, 2.755, 20.568], [3.954, 8.007, 22.38], [7.58, 0.977, 18.684], [5.102, 2.755, 21.96], [2.607, 7.877, 18.775], [2.515, 1.003, 20.856], [0.788, 5.382, 15.883], [3.954, 1.002, 22.381], [8.713, 5.903, 16.71], [1.103, 9.754, 20.369], [6.395, 8.004, 22.326], [8.562, 8.054, 16.588], [4.993, 7.389, 15.787], [3.954, 4.506, 22.39], [5.103, 6.254, 21.959], [1.332, 2.849, 18.231], [6.354, 9.749, 20.367], [4.897, 9.331, 16.807], [4.761, 4.407, 18.789], [3.55, 3.889, 14.52], [1.11, 6.248, 20.376], [9.774, 8.116, 15.128], [1.145, 0.998, 22.329], [8.877, 9.75, 20.573], [6.664, 6.361, 18.712], [0.789, 0.257, 13.168], [6.954, 9.683, 11.429], [6.255, 4.354, 14.066], [7.368, 10.037, 16.514], [9.993, 9.9, 12.841], [7.012, 1.469, 14.759], [4.363, 6.153, 13.989], [2.225, 10.27, 13.595], [6.718, 3.174, 15.325], [3.835, 2.9, 15.73], [7.868, 3.1, 16.817], [8.492, 4.434, 17.574], [3.404, 0.901, 13.797], [10.317, 1.702, 17.945], [10.817, 7.892, 14.139], [2.623, 2.441, 16.625]]}, "run_times": ["melt and quench of 2 cells with the learned potential PET-MAD, 64 runs (161 atoms): 1,880 to 5,848 s each on 4 vCPUs (AMD EPYC, Intel Xeon).", "r²SCAN relaxation, 127 runs (161 atoms): 128 to 845 s each on 16 vCPUs (AMD EPYC, Intel Xeon).", "HSE06 single point, 4 runs (161 atoms): 317 to 617 s each on 16 vCPUs (AMD EPYC)."]}